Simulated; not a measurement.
{"formula": "Pt2Ag4Au3", "space_group": "C2/m", "property": "Bader charges", "method": {"name": "r²SCAN, with Bader's analysis of the density", "program": "our DFT code", "known_error": "In our tests on over 100 crystals, our DFT code's and VASP's mean charges of an element differed by 0.01 e in the median, and by about 0.3 e at most, in perchlorates, where our DFT code's match a calculation with all the electrons."}, "notes": ["A Bader charge is not an oxidation state: in a salt it's usually smaller, and in an alloy it also counts how the atoms share the space.", "Our own script averages the atoms' charges, and gives any maximum of the density on a bond between two like atoms of a non-metal or metalloid to those atoms.", "Electrons between the atoms, as in an electride, count as an atom's unless the density has a maximum there.", "The values leave out spin–orbit coupling."], "structure": {"cell": {"a": 12.15, "b": 4.073, "c": 6.444, "beta": 108.71}, "sites": [["Pt", "4i", 0.33, 0, -0.0004], ["Ag", "4i", 0.2224, 0, 0.3313], ["Ag", "4i", 0.4452, 0, 0.6711], ["Au", "2a", 0, 0, 0], ["Au", "4i", 0.112, 0, 0.6687]], "relaxed_in": "r²SCAN", "starting_structure": "a calculated one from the Alexandria database"}, "values": {"mean_charges_e": {"Pt": -0.23, "Ag": 0.23, "Au": -0.15}, "mean_basin_volumes_Å3": {"Pt": 17.8, "Ag": 15.3, "Au": 18.0}}, "ground_state": {"method": "r²SCAN", "program": "our DFT code", "energy_above_hull_meV_per_atom": 31, "magnetic_order": "none"}, "run_times": {"this_property": ["Our DFT code, r²SCAN single point with Bader charges (9 atoms, 640 k-points): 12 s on 16 vCPUs (AMD EPYC)."]}}